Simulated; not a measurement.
{"formula": "Rb2UBr6", "space_group": "P2_1/c", "property": "relaxed structure and formation energy", "method": {"name": "r²SCAN+U (U = 1 eV on uranium)", "program": "dft", "known_error": "On oxides and halides of Ce and uranium in our tests, it missed measured formation enthalpies by 0.04 eV per atom on average."}, "notes": ["A learned potential took the relaxation's first steps, and DFT finished it. No distortion of lower symmetry was looked for, except any that an order of spins or orbitals brings, so the crystal may be unstable against one.", "The values with spin–orbit coupling rest on a further run, with no atom moved and the spins started along c. All the others leave it out.", "The hull is built from a list of measured and predicted phases of these elements, in the same method. Most of those were relaxed by a learned potential and then loosely by DFT, which in a few left the potential's cell as it was.", "The energies of the metals with a U, and of O₂, F₂ and Cl₂, each have a shift that is fitted to measured formation enthalpies.", "A label such as Br1 counts that element's sites, in the structure's order.", "The formation energy is relative to bcc Rb, uranium's fitted energy and solid Br₂.", "The moments on uranium are the spins alone, without the orbital moment, which opposes the spin and is usually as large or larger. The real moments on uranium, and their order, may be quite different, or they may vanish.", "Uranium has no stable isotope, so this crystal is radioactive.", "The formation energy isn't corrected for spin–orbit coupling.", "In our tests on UO₂, CeO₂ and CeF₃, the gap in r²SCAN+U was about 1 to 3 eV too narrow (against the measured gaps in Chen and Kaltsoyannis, J. Phys. Chem. C 126, 11426, 2022; Lukens et al., Chemical Science, 2023; and Itoh et al., Journal of Luminescence, 2009).", "With spin–orbit coupling a gap in r²SCAN+U is usually too narrow, so it needn't be nearer the real one than the gap without.", "r²SCAN+U can choose the wrong magnetic order, or give one to a crystal that really has none."], "caution": "Some of these results are doubtful; see the notes after them.", "structure": {"cell": {"a": 7.67, "b": 8.378, "c": 13.167, "beta": 124.2}, "sites": [["Rb", "4e", 0.2733, 0.0748, 0.7467], ["U", "2a", 0, 0, 0], ["Br", "4e", 0.1754, 0.0162, 0.2506], ["Br", "4e", 0.2213, 0.7169, 0.0352], ["Br", "4e", 0.3371, 0.1844, 0.0388]], "relaxed_in": "r²SCAN+U (U = 1 eV on uranium)", "before_relaxation": {"source": "a calculated one from the Materials Project", "left_out_as_compressed": true, "compared_with": "the relaxed cell, which is over 3% larger"}}, "values": {"formation_energy_eV_per_atom": -1.86, "energy_above_hull_meV_per_atom": 0, "band_gap_eV": 1.78, "gap_is_direct": true, "least_direct_gap_eV": 1.78, "density_g_per_cm3": 4.22, "volume_Å3_per_atom": 38.88, "magnetic_order": "ferromagnetic", "kind_of_order_is_decided_in_this_method": false, "net_moment_μB_per_formula_unit": 2.0, "band_gap_with_spin_orbit_eV": 1.62, "dimensions_of_bonding": 3, "is_polar": false, "nearest_neighbours_Å": {"U–Br": 2.78, "Rb–Br": 3.48}, "neighbours": {"Rb": "9 Br (8 at 3.48 to 3.72 and 1 at 4.28 Å) [2 more Br at 5.01 to 5.03 Å]", "U": "6 Br (2 at 2.78 and 4 at 2.80 Å) [UBr₆ octahedron]", "Br1": "1 U at 2.78 Å and 3 Rb (1 at 3.51, 1 at 3.54 and 1 at 4.28 Å)", "Br2": "1 U at 2.80 Å and 3 Rb (1 at 3.56, 1 at 3.71 and 1 at 3.72 Å)", "Br3": "1 U at 2.80 Å and 3 Rb (1 at 3.48, 1 at 3.65 and 1 at 3.71 Å)"}, "lowest_mixture_of_other_formulas": [{"formula": "RbUBr6", "space_group": "C2/c", "share_of_atoms": 0.444, "formation_energy_eV_per_atom": -1.597, "structure_is_by_analogy": true}, {"formula": "Rb2UBr5", "space_group": "Pnma", "share_of_atoms": 0.444, "formation_energy_eV_per_atom": -1.958, "structure_is_from": "the Materials Project"}, {"formula": "RbBr", "space_group": "Fm-3m", "share_of_atoms": 0.111, "formation_energy_eV_per_atom": -1.989, "structure_is_from": "the Materials Project"}], "energy_above_that_mixture_meV_per_atom": -58}, "notes_on_the_results": {"notes": ["The crystal's relaxation moved far from the starting structure.", "The crystal's relaxation began in space group P4/mnc with 18 atoms in the primitive cell, and didn't keep that symmetry.", "Another structure of this formula, one from the Materials Project in space group P4/mnc, lies 5 meV per atom above the crystal, which counts as a tie, and its volume is about 3% smaller.", "The relaxed crystal is itself among the listed phases, one from Alexandria.", "The magnetic order is undecided, since the lowest states are too close to rank with confidence. The spins lie 7.7 Å or more apart and hardly couple, so they would be paramagnetic at all but the lowest temperatures.", "The gap depends on the order: in r²SCAN+U and on the same k-points, another state, with opposed spins and no net moment, has a gap that is 0.07 eV wider.", "Occupations of the f shells' natural orbitals, out of 1 for each spin, with U = 1 eV on uranium: U, majority 1.00 × 2, 0.16, 0.15, 0.07, 0.04 × 2 and minority 0.09 × 2, 0.08, 0.04 × 2, 0.03, 0.00. These 5f orbitals are found without spin–orbit coupling, which would mix them, so the real states are combinations of them.", "The electrons with a U may settle in several states, and this is the lowest that a search found in this cell. The orbitals with a U have less symmetry than the starting structure, and the atoms were free to follow. An order of f orbitals can distort a crystal far more here than it really does.", "The band gap is direct, at the zone-boundary point k = (0.5, 0, 0). Both edges of the gap belong to the majority spin. Here k is in the reciprocal axes of the conventional cell."]}, "run_times": {"relaxation_and_ground_state": ["r²SCAN+U single point, 11 runs (18 atoms): from 11 s (18 k-points, light settings) to 2.5 min (18 k-points, spin-polarised) on 4 vCPUs (AMD EPYC), summing to 9.3 min.", "r²SCAN+U single point, 5 runs (spin-polarised, light settings): from 18 s (18 atoms, 18 k-points) to 35 s (36 atoms, 8 k-points) on 16 vCPUs, summing to 2.2 min.", "r²SCAN+U search for the lowest filling of the orbitals, 3 runs (18 atoms, 4 k-points, spin-polarised, light settings): 18 s to 6.6 min each on 4 vCPUs (AMD EPYC), summing to 8.3 min.", "r²SCAN+U relaxation, 5 runs (18 atoms, spin-polarised): from 46 s (18 k-points, 2 steps) to 7.1 min (18 k-points, 13 steps) on 16 vCPUs, summing to 11 min.", "r²SCAN+U relaxation, stopped by an error (18 atoms, 18 k-points, spin-polarised, 30 steps): 9.1 min on 16 vCPUs (AMD EPYC).", "r²SCAN+U single point with band energies, 2 runs (18 atoms, 60 k-points, spin-polarised): 40 s (bands at 30 k-points) and 42 s (bands at 47 k-points) on 16 vCPUs (AMD EPYC).", "r²SCAN+U+SOC single point with band energies, 2 runs (18 atoms, 12 k-points): 2.3 min (bands at 17 k-points) and 22 min (with a search for the band edges) on 16 vCPUs.", "Together these used 14 vCPU-hours."]}}